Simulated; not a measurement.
{"formula": "ZrO2", "space_group": "Pca2_1", "property": "point defect", "of": {"defect": "Ru on Zr's site"}, "method": {"name": "HSE06 supercell at one k-point, with the atoms relaxed from where r²SCAN left them after a search in PBEsol, and corrected for its size, with r²SCAN's changes of energy in a larger supercell of 192 atoms", "program": "VASP 6.6.1, with our DFT code for the band gap and the permittivities, and pydefect 0.10.1 for the correction", "known_error": "Twelve levels of V to Ni in five semiconductors, none an oxide or halide, lay 0.2 eV too near the valence band on average and up to 0.75; those tests had no larger supercell, no relaxation in the hybrid and no 4d or 5d guest. This method failed a later check on impurities of many sorts, though it would have passed without the cases in Ge. It missed 11 of 52 measured levels, and we allowed at most a fifth. With each missed one put at a band edge, it was off by 17% of the gap on average, and a guess of mid-gap by 24%. That leaves out 54 more, which it hadn't settled or hadn't been run for. Of the 33 in hosts other than Ge it missed 2, and was off by 9%, against that guess's 24%."}, "notes": ["Charges from +4 to −4 were calculated, in a supercell of 96 atoms whose images lie 10.6 Å apart. There, at one mean-value k-point, away from Γ, VASP relaxed 100 defect structures with PBEsol, and then, with r²SCAN, the best at each charge that the defect held. A relaxation stops, often at its first step in the second functional, once it is predicted to gain under 4 meV more in the first or 8 meV in the second, and that gain is counted. One that runs out of steps may have up to 50 meV left. The size correction (after Kumagai and Oba) uses a static permittivity of 22 to 28 by axis.", "Each charge's spin was chosen at a k-point that splits degenerate levels, and in PBEsol unless another came close there, so a higher one may be the true one. Only the nearest neighbours are listed, so longer bonds may be left out.", "The remaining notes are on the crystal's structure and ground state.", "The gap in r²SCAN is typically 20 to 30% too narrow, by our tests."], "caution": "Some of these results are doubtful; see the notes after them.", "structure": {"cell": {"a": 5.287, "b": 5.073, "c": 5.098}, "sites": [["Zr", "4a", 0.0306, 0.2336, 0], ["O", "4a", 0.1342, 0.4323, 0.3582], ["O", "4a", 0.2294, 0.9637, 0.7512]], "relaxed_in": "r²SCAN", "starting_structure": "a calculated one from the Materials Project"}, "values": {"host_band_gap_eV": 5.51, "stable_charges": [3, 2, 1, 0, -1, -2, -4], "further_charges_may_be_stable": true, "transition_levels": [{"charges": "+3/+2", "above_valence_band_eV": 0.13, "below_conduction_band_eV": 5.38}, {"charges": "+2/+1", "above_valence_band_eV": 0.54, "below_conduction_band_eV": 4.97}, {"charges": "+1/0", "above_valence_band_eV": 1.88, "below_conduction_band_eV": 3.62}, {"charges": "0/-1", "above_valence_band_eV": 2.64, "below_conduction_band_eV": 2.87}, {"charges": "-1/-2", "above_valence_band_eV": 3.79, "below_conduction_band_eV": 1.71}, {"charges": "-2/-4", "above_valence_band_eV": 4.59, "below_conduction_band_eV": 0.92}], "capture_of_a_carrier": {"charge_before": 0, "captures": "electron", "zero_phonon_line_eV": 2.87, "relaxation_energy_eV": 1.01, "mean_phonon_energy_meV": 71, "huang_rhys_factor": null, "classical_barrier_to_nonradiative_capture_eV": null, "emission_peak_if_radiative_eV": 1.86, "emission_width_at_300_K_eV": 0.67}}, "ground_state": {"method": "r²SCAN", "program": "our DFT code", "energy_above_hull_meV_per_atom": 17, "magnetic_order": "none"}, "notes_on_the_results": {"notes": ["VASP then relaxed the perfect cell and nine of the defect's structures in HSE06, on the same lattice. The perfect cell's atoms moved by up to 0.02 Å, which gained 0.04 eV, and the defect's structures were given the same moves beforehand. The valence-band top is the perfect cell's highest level, moved by r²SCAN's step from its k-point to the true top. The gap of 5.51 eV is HSE06's by our DFT code on r²SCAN's structure, plus the 0.01 eV by which relaxing widened it at the cell's k-point.", "With r²SCAN, VASP also relaxed the states that are stable or nearly so in a larger supercell, of 192 atoms whose images lie 14.4 Å apart, and corrected them likewise. That changed their energies by +0.16 eV at +3, +0.01 eV at +2, +0.02 eV at +1, 0.00 eV at 0, 0.00 eV at −1, +0.02 eV at −2, +0.05 eV at −3 and +0.10 eV at −4. HSE06 wasn't run in that cell, and its energies at those charges are given the same changes. A still larger cell might move a level by up to as much again, either way.", "Not every state passed its checks in the larger supercell: at a charge of +4, a filled level lies too near an empty one there to be sure that it holds its electrons. So that cell gives no settled energy at a charge of +4. Any figure for that charge is only rough, and takes its change from the nearest states that passed, as +0.16 eV at +4.", "As the Fermi level rises through the gap, the defect's charge goes from +3 to +2, then +1, then 0, then −1, then −2, then −4. (+3/+2) lies 0.13 eV above the valence-band top and 5.38 eV below the conduction-band bottom. (+2/+1) lies 0.54 eV above the valence-band top and 4.97 eV below the conduction-band bottom. (+1/0) lies 1.88 eV above the valence-band top and 3.62 eV below the conduction-band bottom. (0/−1) lies 2.64 eV above the valence-band top and 2.87 eV below the conduction-band bottom. (−1/−2) lies 3.79 eV above the valence-band top and 1.71 eV below the conduction-band bottom. (−2/−4) lies 4.59 eV above the valence-band top and 0.92 eV below the conduction-band bottom. It takes more than one electron at once (negative U), and there the charge −3 lies 0.35 eV higher.", "At a charge of −2, it has 6 O at 2.09 to 2.28 Å, where Zr had 7 O at 2.04 to 2.29 Å (of which 1 O is now 3.02 Å away), and lies 0.4 Å off the site. At a charge of −1, with one unpaired electron and 89% of the atoms' spin on one Ru, it has 6 O at 2.01 to 2.17 Å, where Zr had 7 O at 2.04 to 2.29 Å (of which 1 O is now 2.82 Å away), and lies 0.3 Å off the site. At a charge of −4, it has 4 O at 2.02 to 2.11 Å, where Zr had 7 O at 2.04 to 2.29 Å (of which 3 O are now 2.95 to 3.49 Å away), and lies 1.0 Å off the site. At a charge of 0, with two unpaired electrons and 83% of the atoms' spin on one Ru, it has 6 O at 1.92 to 2.12 Å, where Zr had 7 O at 2.04 to 2.29 Å (of which 1 O is now 2.89 Å away), and lies 0.3 Å off the site. At a charge of +1, with three unpaired electrons and 76% of the atoms' spin on one Ru, it has 6 O at 1.87 to 2.04 Å, where Zr had 7 O at 2.04 to 2.29 Å (of which 1 O is now 2.93 Å away), and lies 0.3 Å off the site.", "The defect's own relaxation in HSE06 gained 0.14 eV at +4, 0.09 eV at +3, 0.04 eV at +2, 0.03 eV at +1, 0.01 eV at 0, 0.01 eV at −1, 0.02 eV at −2, 0.04 eV at −3 and 0.03 eV at −4.", "At a charge of 0 the defect can capture an electron from the conduction-band bottom, which frees 2.87 eV. The atoms then move, by 1.8 amu^½ Å in mass-weighted distance, and give 1.01 eV to phonons, so the emission peaks at 1.86 eV. Of that relaxation, 0.32 eV is the correction for the cell's size, mostly for the ions' polarisation beyond it. The motion and its forces are only those within the cell. By the forces that set off that motion, the phonons' mean energy is 71 meV. That makes the band 0.63 eV wide at half its height in the cold, and 0.67 eV at 300 K. The classical barrier to capture and the Huang–Rhys factor are too sensitive to the small forces that were left on the initial structure to be given. Any error in HSE06's gap passes into these energies. Stiff modes rule the phonons' mean energy, so a Huang–Rhys factor made from it would be a lower bound. This isn't the light of a transition within Ru's own d or f shells, which wasn't calculated. In our one test, HSE06 put the emission of C in GaN 0.6 eV too low.", "Where Ru has a partly filled d or f shell, its levels are less sure, since its starting structures and spins come from semilocal functionals, and a hybrid too can misplace such a shell. That near the valence-band top, and at so high a charge, (+3/+2) may not lie in the gap at all, given the error of the correction for the cell's size.", "In the study in r²SCAN, the last hole at a charge of +3 is bound hardly more deeply, if at all, than one that traps itself in the perfect crystal, which gains 0.52 eV with its self-interaction avoided. So it may belong or pass to the host, and that charge may not be stable. HSE06 often makes so wide a gap too narrow, by a few tenths of an eV or, in the widest, by over 2 eV, so levels may lie further from one edge or both than is given, and one just inside the true gap may be missed.", "The remaining notes are on the crystal's structure and ground state.", "The crystal lies 17 meV per atom above another structure of this formula, a measured one (COD 2300296) in space group P2_1/c."]}, "run_times": {"this_property": ["Our DFT code, r²SCAN single point (12 atoms, 72 k-points): 4 s on 4 vCPUs (AMD EPYC).", "Our DFT code, HSE06 single point with band energies (12 atoms, 36 k-points, bands at 8 k-points): 55 s on 16 vCPUs (Intel Xeon).", "Our DFT code, r²SCAN single point with band energies (12 atoms, 128 k-points, bands at 4 k-points): 6 s on 4 vCPUs (AMD EPYC).", "Our DFT code, r²SCAN DFPT Γ-point phonons, permittivity and Born charges with their ground state (12 atoms, 72 k-points, further k-points of its own for the field's response): 13 s on 16 vCPUs (AMD EPYC).", "pydefect, finite-size charge corrections, 104 runs: 2 to 3 s each on 4 vCPUs, summing to 4.2 min.", "Its runs, timed or not, include those on the perfect crystal, and the semilocal search for the defect's structures."]}}